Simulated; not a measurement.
{"formula": "C16H15ClN2O2S", "space_group": "P-1", "property": "spin–orbit splittings at the band edges", "method": {"name": "r²SCAN with spin–orbit coupling", "program": "dft", "known_error": "In our tests on 11 semiconductors with no atom heavier than tellurium, r²SCAN's split-off energies were typically 5% under the measured ones (in Carrier and Wei, arXiv:cond-mat/0403409), while its gaps are usually too narrow, and its spin splittings have had only one test against measurement (Sakano et al., arXiv:1205.3005)."}, "notes": ["The bands, and so the gap, were made self-consistent with spin–orbit coupling, with no atom moved.", "The crystal has an inversion, which with time reversal keeps every level twofold, so no band's spins are split.", "Coordinates of k are in the reciprocal axes of the conventional cell.", "The remaining notes are on the crystal's structure and ground state.", "In a crystal of molecules, the gap in r²SCAN+rVV10 was typically 35 to 45% narrower than by G₀W₀ in our tests."], "structure": {"cell": {"a": 7.138, "b": 9.092, "c": 11.898, "alpha": 84.54, "beta": 85.32, "gamma": 71.79}, "sites": [["C", "2i", -0.001, 0.0151, 0.2362], ["C", "2i", 0.0165, 0.2774, 0.515], ["C", "2i", 0.0226, 0.9107, 0.1416], ["C", "2i", 0.0464, 0.9137, 0.3451], ["C", "2i", 0.0693, 0.1794, 0.612], ["C", "2i", 0.1515, 0.7164, 0.5392], ["C", "2i", 0.2134, 0.9075, 0.4003], ["C", "2i", 0.2514, 0.7663, 0.0027], ["C", "2i", 0.2685, 0.8093, 0.4974], ["C", "2i", 0.2808, 0.5586, 0.8816], ["C", "2i", 0.2808, 0.437, 0.819], ["C", "2i", 0.4009, 0.5586, 0.2672], ["C", "2i", 0.4036, 0.4373, 0.2045], ["C", "2i", 0.4517, 0.8019, 0.5537], ["C", "2i", 0.438, 0.6228, 0.8727], ["C", "2i", 0.4423, 0.3789, 0.7453], ["H", "2i", 0.0973, 0.0864, 0.221], ["H", "2i", 0.1063, 0.3498, 0.4814], ["H", "2i", 0.1543, 0.9097, 0.7604], ["H", "2i", 0.193, 0.6382, 0.6142], ["H", "2i", 0.1988, 0.1758, 0.6553], ["H", "2i", 0.1598, 0.3882, 0.8279], ["H", "2i", 0.3038, 0.9794, 0.3658], ["H", "2i", 0.3094, 0.9208, 0.101], ["H", "2i", 0.2768, 0.6041, 0.3262], ["H", "2i", 0.4178, 0.8527, 0.6357], ["H", "2i", 0.3833, 0.0723, 0.86], ["H", "2i", 0.4493, 0.2828, 0.6962], ["H", "2i", 0.4833, 0.0928, 0.1109], ["H", "2i", 0.4603, 0.1358, 0.4981], ["H", "2i", 0.4569, 0.3182, 0.43], ["O", "2i", 0.1066, 0.1457, 0.8777], ["O", "2i", 0.4792, 0.9919, 0.1464], ["N", "2i", 0.2, 0.874, 0.0819], ["N", "2i", 0.4179, 0.7402, 0.9418], ["S", "2i", 0.1001, 0.6551, 0.9789], ["Cl", "2i", 0.2127, 0.3565, 0.2239]], "relaxed_in": "r²SCAN+rVV10", "starting_structure": "a measured one from the Crystallography Open Database"}, "values": {"r²SCAN_gap_without_the_coupling_eV": 3.39, "r²SCAN_gap_with_the_coupling_eV": 3.39, "valence_top_at": "near k = (0.17, 0.08, 0.21)", "conduction_bottom_at": "near k = (0.17, 0.46, 0.37)", "valence_spin_splitting_meV": 0, "valence_spin_splitting_coefficient_α_eV_Å": 0, "conduction_spin_splitting_meV": 0, "conduction_spin_splitting_coefficient_α_eV_Å": 0}, "ground_state": {"method": "r²SCAN+rVV10", "program": "dft", "energy_above_hull_meV_per_atom": 194, "magnetic_order": "none"}, "notes_on_the_results": {"notes": ["Without the coupling, neither edge is a threefold level that lies clear of the other bands, so no split-off energy is given.", "The remaining notes are on the crystal's structure and ground state.", "Its volume ends 5% smaller than in the measured structure from which it began. The calculation leaves out thermal and zero-point expansion."]}, "run_times": {"this_property": ["r²SCAN single point, 2 runs (74 atoms): 12 s (18 k-points) and 31 s (64 k-points) on 16 vCPUs (AMD EPYC).", "r²SCAN single point with band energies, 3 runs (74 atoms, 18 k-points): from 17 s (bands at 68 k-points) to 27 s (bands at 66 k-points) on 16 vCPUs (AMD EPYC), summing to 63 s.", "r²SCAN+SOC single point with band energies (74 atoms, 18 k-points, with a search for the band edges over many further k-points): 37 s on 16 vCPUs (AMD EPYC).", "Together these used 38 vCPU-minutes."]}}